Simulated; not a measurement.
{"formula": "CsNbB2O6", "space_group": "Pmn2_1", "property": "an insulator's quasiparticle gap, as photoemission measures it", "method": {"name": "a repeat of G₀W₀, starting from the crystal as relaxed in r²SCAN", "program": "VASP 6.6.1", "settings": {"start": "r²SCAN"}, "as_run": ["G₀W₀ was repeated only on a coarser k-mesh and with the smaller bases, with no estimate of the repeat's own error. The corrections for finer meshes and for the largest basis are our DFT code's in both results, and are unchecked."], "by_quantity": ["band gap, least direct gap: G₀W₀ from r²SCAN"], "the_first_calculation_in_general": "One step of many-body perturbation theory corrects a starting functional's band edges for screened exchange and correlation. Excitons, phonons and spin–orbit coupling, which usually lower absorption edges, are left out. Started from r²SCAN it averaged 0.1 eV above 24 simple solids' measured gaps, and started from HSE06 0.3, scattering by 0.2. From r²SCAN, shallow filled d levels left gaps too narrow, by 1.4 eV in CuCl and 0.5 in ZnO, probably partly because our basis is incomplete. Our DFT code calculates the quasiparticle levels. Our own scripts extrapolate them in plane waves and k-points, interpolate the corrections onto the crystal's denser bands, and for heavy atoms may estimate spin–orbit coupling from its effect in r²SCAN."}, "notes": ["VASP repeated G₀W₀ from r²SCAN on the ground state's structure, with its own PAW files, on 2 k-points. VASP also repeated the runs that extrapolate the basis, up to a cutoff of 165 eV in the screening, on a coarse mesh. The corrections for finer meshes and higher cutoffs are our DFT code's."], "caution": "Some of these results are doubtful; see the notes after them.", "values": {"band_gap_by_G₀W₀_from_r²SCAN_in_eV": 5.8, "least_direct_gap_by_G₀W₀_from_r²SCAN_in_eV": 6.12, "excess_of_the_least_direct_gap_over_the_band_gap_by_G₀W₀_from_r²SCAN_in_eV": 0.31}, "structure": {"cell": {"a": 7.579, "b": 3.996, "c": 9.766}, "sites": [["Cs", "2a", 0, 0.0305, 0], ["Nb", "2a", 0, 0.3859, 0.3897], ["B", "4b", 0.1632, 0.5111, 0.678], ["O", "2a", 0, 0.5346, 0.7439], ["O", "2a", 0, 0.937, 0.3889], ["O", "4b", 0.1765, 0.4408, 0.5429], ["O", "4b", 0.191, 0.4346, 0.2551]], "relaxed_in": "r²SCAN", "starting_structure": "a measured one from the Crystallography Open Database"}, "notes_on_the_results": {"notes": ["Band gap by G₀W₀: 5.80 eV with VASP's runs in place of those of our DFT code, against 5.81 from our DFT code alone. The least direct gap is 6.12 eV, against 6.12.", "G₀W₀ was repeated only on a coarser k-mesh and with the smaller bases, with no estimate of the repeat's own error. The corrections for finer meshes and for the largest basis are our DFT code's in both results, and are unchecked."]}, "run_times": {"this_calculation": ["VASP, G₀W₀@r²SCAN quasiparticle energies with their ground state, 2 runs (20 atoms, 2 k-points): 5.0 min (784 bands, 105 eV screening cutoff) and 5.5 min (736 bands, 100 eV screening cutoff) on 16 vCPUs (AMD EPYC).", "VASP, G₀W₀@r²SCAN quasiparticle energies with their ground state (20 atoms, 2 k-points, 1,500 bands, 165 eV screening cutoff): 24 min on 60 vCPUs (AMD EPYC).", "Together these used 27 vCPU-hours."]}}